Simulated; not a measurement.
{"formula": "Nd2GeO5", "space_group": "P2_1/c", "property": "refractive index and optical absorption", "method": {"name": "r²SCAN by independent particles, moved to HSE06's gap, without excitons, local fields, phonons or spin–orbit coupling", "program": "our DFT code"}, "notes": ["The 4f electrons of Nd are held in the core, so every transition from or to them is missing, and the real crystal can absorb light below these onsets.", "The remaining notes are on the crystal's structure and ground state.", "Nd is calculated as trivalent, with its 4f electrons held in the core, so their moment and levels are left out. Its PAW file is pslibrary's, regenerated with an added f projector that was set by agreement with VASP.", "The gap in r²SCAN is usually too narrow, but the 4f levels that are left out, above all Pr's and Tb's, can really lie inside a wide gap, and make the real one narrower still."], "caution": "The crystal's structure or ground state is in some doubt; see the notes after the results.", "values": {"refractive_index_at_long_wavelengths": 1.89, "electronic_permittivity": 3.59, "refractive_index_at_589_nm": 1.92, "refractive_index_at_589_nm_by_polarisation": {"at 30° from c": 1.91, "along b": 1.93, "at 47° from a": 1.94}, "birefringence_at_long_wavelengths": 0.029, "birefringence_at_589_nm": 0.031, "abbe_number": 46, "onset_of_direct_absorption_at_1_per_μm_eV": 5.76, "onset_above_band_gap_eV": 0.07, "onset_of_direct_absorption_at_10_per_μm_eV": 6.46, "direct_absorption_at_589_nm_per_μm": 0, "efficiency_of_an_ideal_solar_cell_0.5_μm_thick_by_direct_absorption_percent": 0.0}, "measured": ["Measured on Nd2GeO5 (phase not stated): refractive index 1.948."], "structure": {"cell": {"a": 9.501, "b": 7.269, "c": 7.015, "beta": 106.45}, "sites": [["Nd", "4e", 0.0256, 0.1268, 0.2328], ["Nd", "4e", 0.3759, 0.1378, 0.0656], ["Ge", "4e", 0.3001, 0.5894, 0.0313], ["O", "4e", 0.1103, 0.6329, 0.9919], ["O", "4e", 0.1139, 0.1177, 0.9429], ["O", "4e", 0.2892, 0.081, 0.344], ["O", "4e", 0.3848, 0.0508, 0.7341], ["O", "4e", 0.3943, 0.7128, 0.5154]], "relaxed_in": "r²SCAN", "starting_structure": "a calculated one from the Materials Project"}, "ground_state": {"method": "r²SCAN", "program": "our DFT code", "energy_above_hull_meV_per_atom": 0, "magnetic_order_without_4f_moments": "none"}, "notes_on_the_results": {"notes": ["Every transition is moved up by 1.04 eV, which makes the least direct gap 5.69 eV, as in HSE06. That is also its band gap.", "The transition across r²SCAN's least direct gap, at Γ, is allowed: its Kane energy 2|p|²/m is 2.05 eV, as a mean over polarisations.", "Some polarisation reaches 1 per μm at 5.69 eV, and at 6.11 eV all of them do, a spread of 0.42 eV. The first polarisation lies at 32° from c and the last along b, 90° apart.", "Up to 13 eV, the mean ε₂, smoothed, has a peak of 5.3 at 9.9 eV.", "The onsets share the error of HSE06's gap. In our tests on crystals other than halides to which it gave 4 to 6 eV, HSE06 missed 14 measured band gaps by 0.4 eV on average, nearly always too narrow, and 28 edges of absorption by as much, either way.", "The remaining notes are on the crystal's structure and ground state.", "Learned potentials relaxed some other structures of this formula and put them higher, and DFT didn't calculate them, so one may still be lower."], "on_the_method": {"known_error": "We have no test with 4f electrons held in the core, and in our tests on 54 other crystals with direct gaps over 1.2 eV, it missed the refractive index measured below the gap by 3% on average."}}, "run_times": {"this_property": ["Our DFT code, HSE06 single point with band energies (32 atoms, 12 k-points, bands at 8 k-points): 9.6 min on 16 vCPUs (AMD EPYC).", "Our DFT code, r²SCAN single point with independent-particle optics, 2 runs (32 atoms, 40 k-points): 24 s (1 k-point for the optics, 102 empty bands) and 9.3 min (138 empty bands) on 16 vCPUs (AMD EPYC).", "Together these used 5.2 vCPU-hours."]}}